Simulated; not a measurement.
{"formula": "SrPdSn3", "space_group": "I4mm", "property": "dilute substitutional solute", "of": {"solute": "Al"}, "method": {"name": "r²SCAN supercell, relaxed in a fixed cell and corrected for its strain", "program": "dft", "known_error": "In pure non-magnetic metals, plain r²SCAN missed 22 measured heats of solution by 0.13 eV on average and up to 0.5, 32 changes of volume by 0.6 Å³ and up to 3.8, with transition metals' the worst, and 18 bindings with a vacancy by 0.07 eV and up to 0.2, and all three heats at saturation were 0.3 to 0.7 eV too high; no compound was checked."}, "notes": ["One atom of Al took the place of one of Sn or Pd or Sr in a supercell of 50 atoms that repeats every 10.8 Å, and the atoms were relaxed in the fixed cell. Each of four unlike sites was calculated.", "An element's sites are numbered in the order in which the structure lists them.", "The values leave out spin–orbit coupling."], "structure": {"cell": {"a": 4.831, "c": 11.286}, "sites": [["Sr", "2a", 0, 0, 0], ["Pd", "2a", 0, 0, 0.3535], ["Sn", "2a", 0, 0, 0.585], ["Sn", "4b", 0, 0.5, 0.2498]], "relaxed_in": "r²SCAN", "starting_structure": "a measured one from the Crystallography Open Database"}, "values": {"replaces": "Sn", "site": ["Sn", "4b", 0, 0.5, 0.2498], "heat_of_solution_from_its_element_eV": -0.09, "chemical_potential_of_the_replaced_atom_for_that_heat_from_its_element_eV": -0.09, "heat_of_solution_at_saturation_eV": 0.71, "change_of_volume_Å3_per_solute_atom": -9.5}, "ground_state": {"method": "r²SCAN", "program": "dft", "energy_above_hull_meV_per_atom": 0, "magnetic_order": "none"}, "notes_on_the_results": {"notes": ["Its heat of solution on Sn2 is −0.09 eV, counted from fcc Al (space group Fm-3m), so dissolving it gives off heat. That is for the growth of the host that favours the solute most, with a chemical potential, counted from the element at 0 K, of −0.09 eV for Sn, in equilibrium with solid SrPdSn₂ (structure by analogy). The heat would be −0.01 eV on Sn1, 0.62 eV on Pd and 1.59 eV on Sr, in the growth that favours each. So those differences needn't be site preferences. The Al prefers the site of Sn2 to that of Pd by 0.80 eV where the host is grown poorest in Sn, the site of Sn2 to that of Pd by 0.61 eV where it is poorest in Pd, and the site of Sn2 to that of Pd by 0.74 eV where it is poorest in Sr. At saturation the heat on Sn2 is 0.71 eV, with chemical potentials, counted from the elements at 0 K, of −0.71 eV for Al and 0.00 eV for Sn, in equilibrium with solid SrSn₂ (structure by analogy) and solid PdAl from the Materials Project. That heat depends on how stable solid SrSn₂ really is, for which only a predicted structure was used. The higher the heat at saturation, the less dissolves.", "With the Al on Sn2, relaxing moves the nearest atoms: 2 Pd by 0.13 Å inwards; 2 Sn by 0.10 Å inwards. The Al ends 0.07 Å off the site, and as nearest neighbours has 2 Pd at 2.52 Å and 2 Sn at 3.00 Å. By the cell's stress and the host's bulk modulus, each atom of Al would shrink the crystal by 9.5 Å³, or 36% of a mean atom's volume. This state has no moments, and no run started with one on the solute.", "On Sn1 the Al would change the volume by −10.3 Å³, and has 1 Pd at 2.44 Å and 4 Sn at 2.95 Å. On Pd it would change the volume by +11.0 Å³, and has 5 Sn at 2.68 to 2.79 Å. On Sr it would change the volume by +2.6 Å³, ends 1.67 Å off the site, and has 2 Pd at 2.58 Å and 3 Sn at 2.82 to 2.95 Å.", "No site between the atoms was calculated. Each cell was relaxed again after the Al had been pushed 0.3 Å off its place, so that no symmetry could hold it. That gained no more than 0.02 eV. A lower form may still have been missed. Zero-point motion and the entropy of vibrations are left out."]}, "run_times": {"this_property": ["Choice of a supercell: 4 s on 16 vCPUs (Intel Xeon).", "r²SCAN single point, 11 runs: from 17 s (5 atoms, 1,200 k-points) to 5.8 min (50 atoms, 120 k-points) on 16 vCPUs, summing to 30 min.", "r²SCAN relaxation in a fixed cell, 12 runs (50 atoms, 12 k-points): from 44 s (4 steps) to 92 s (10 steps) on 16 vCPUs (AMD EPYC), summing to 12 min.", "Together these used 11 vCPU-hours.", "Its runs, timed or not, include those on the perfect crystal, but not any shared ones behind its elements' energies and its competing phases."]}}